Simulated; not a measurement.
{"formula": "CrPtB", "space_group": "Cmcm", "property": "Bader charges", "method": {"name": "r²SCAN, with Bader's analysis of the density", "program": "our DFT code", "known_error": "In our tests on over 100 crystals, our DFT code's and VASP's mean charges of an element differed by 0.01 e in the median, and by about 0.3 e at most, in perchlorates, where our DFT code's match a calculation with all the electrons."}, "notes": ["A Bader charge is not an oxidation state: in a salt it's usually smaller, and in an alloy it also counts how the atoms share the space.", "Our own script averages the atoms' charges, and gives any maximum of the density on a bond between two like atoms of a non-metal or metalloid to those atoms.", "Electrons between the atoms, as in an electride, count as an atom's unless the density has a maximum there.", "The values leave out spin–orbit coupling.", "The remaining notes are on the crystal's structure and ground state.", "r²SCAN puts the magnetic metals Cr, Fe and Co too low in energy beside many of their compounds, so one that has been made can seem unstable, most of all where that element is among its competing phases.", "r²SCAN can give a metal moments that are too large, or that the real one lacks, and can choose the wrong order."], "values": {"mean_charges_e": {"Cr": 1.09, "Pt": -0.61, "B": -0.48}, "mean_basin_volumes_Å3": {"Cr": 8.9, "Pt": 17.6, "B": 7.5}}, "structure": {"cell": {"a": 3.346, "b": 13.866, "c": 2.923}, "sites": [["Cr", "4c", 0, 0.0778, 0.25], ["Pt", "4c", 0, 0.3115, 0.25], ["B", "4c", 0, 0.4662, 0.25]], "relaxed_in": "r²SCAN", "starting_structure": "a calculated one from the Alexandria database"}, "ground_state": {"method": "r²SCAN", "program": "our DFT code", "energy_above_hull_meV_per_atom": 44, "magnetic_order": "antiferromagnetic"}, "run_times": {"this_property": ["Our DFT code, r²SCAN single point with Bader charges (6 atoms, 1,404 k-points, spin-polarised): 1.8 min on 4 vCPUs (AMD EPYC)."]}}